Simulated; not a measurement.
{"formula": "YAlO2S", "space_group": "P4mm", "property": "phonon spectrum", "method": {"name": "harmonic phonons by finite displacements in r²SCAN", "program": "The DFT code for the forces and phonopy 4.13 for the interpolation, with our own scripts for the force constants and sums", "known_error": "In our tests of r²SCAN on insulators without moments, the highest optical frequency at Γ, without any longitudinal shift, was typically 1.3% from the measured one (91 crystals) and the entropy at 298 K 1.2% (62), with nine in ten within about 6 and 4%, but one soft polar mode was 30% too low."}, "notes": ["The force constants are from frozen waves at 10 distinct wavevectors, on a superlattice that is at least 14 Å across.", "The LO–TO splitting is from Born charges and ε∞ found by perturbation theory with r²SCAN.", "The optical frequencies at Γ are without the shift of the longitudinal modes.", "The sums over the modes are given whether or not the crystal survives to each temperature, and leave out anharmonicity and thermal expansion.", "An instability between the calculated wavevectors could be missed, as could a weak one to a uniform strain.", "The Debye temperature is that of a Debye spectrum with the same mean frequency, and can lie far from the usual one, which rests on the sound waves.", "The dispersion's lines are in the reciprocal axes of the conventional cell, and run from Γ up to the wave that doubles the primitive cell. A point with * is interpolated, which is least sure for the lowest branches, and can make a real mode imaginary. At ζ = 0 the longitudinal modes have their shift for that direction.", "The remaining notes are on the crystal's structure and ground state.", "The gap in r²SCAN is typically 20 to 30% too narrow, by our tests."], "structure": {"cell": {"a": 3.649, "c": 5.477}, "sites": [["Y", "1a", 0, 0, 0], ["Al", "1b", 0.5, 0.5, 0.3422], ["O", "2c", 0.5, 0, 0.2469], ["S", "1b", 0.5, 0.5, 0.7593]], "relaxed_in": "r²SCAN", "starting_structure": "a calculated one from the Open Quantum Materials Database"}, "values": {"has_imaginary_modes": false, "highest_frequency_cm-1": 722, "optical_frequencies_at_gamma_cm-1": [208, 208, 248, 248, 290, 320, 427, 441, 441, 488, 631, 631], "highest_longitudinal_frequency_at_gamma_cm-1": 669, "frequencies_at_zone_boundary_cm-1": {"Z": [72, 72, 159, 187, 187, 262, 262, 263, 328, 440, 440, 454, 632, 632, 654], "R": [117, 167, 171, 185, 241, 289, 298, 367, 400, 408, 488, 501, 592, 594, 613], "X": [133, 167, 178, 198, 256, 266, 284, 394, 409, 409, 424, 488, 585, 591, 636], "M": [160, 191, 191, 256, 256, 289, 289, 332, 381, 381, 404, 459, 459, 634, 722], "A": [165, 197, 197, 235, 235, 258, 290, 330, 378, 378, 450, 469, 469, 632, 705]}, "dispersion_cm-1": {"(ζ, 0, 0)": {"ζ = 0": [0, 0, 0, 208, 221, 248, 266, 290, 320, 427, 441, 489, 575, 631, 669], "ζ = 1/8*": [40, 61, 88, 209, 236, 252, 273, 290, 327, 424, 446, 484, 576, 626, 667], "ζ = 1/4*": [80, 109, 161, 207, 255, 263, 267, 322, 351, 419, 460, 470, 579, 614, 659], "ζ = 3/8*": [115, 144, 194, 200, 248, 268, 278, 368, 384, 415, 446, 478, 582, 599, 646], "ζ = 1/2": [133, 167, 178, 198, 256, 266, 284, 394, 409, 409, 424, 488, 585, 591, 636]}, "(ζ, ζ, 0)": {"ζ = 0": [0, 0, 0, 208, 221, 248, 266, 290, 320, 427, 441, 489, 575, 631, 669], "ζ = 1/8*": [59, 64, 127, 217, 247, 264, 269, 291, 332, 422, 436, 479, 585, 603, 683], "ζ = 1/4": [115, 123, 197, 236, 240, 260, 307, 353, 354, 419, 430, 450, 523, 605, 707], "ζ = 3/8*": [150, 170, 203, 244, 251, 273, 310, 368, 396, 405, 409, 440, 446, 625, 719], "ζ = 1/2": [160, 191, 191, 256, 256, 289, 289, 332, 381, 381, 404, 459, 459, 634, 722]}, "(0, 0, ζ)": {"ζ = 0": [0, 0, 0, 208, 208, 248, 248, 311, 320, 441, 441, 452, 631, 631, 652], "ζ = 1/8*": [26, 26, 53, 205, 205, 251, 251, 305, 321, 441, 441, 453, 631, 631, 652], "ζ = 1/4*": [49, 49, 103, 197, 197, 256, 256, 290, 324, 441, 441, 455, 631, 631, 652], "ζ = 3/8*": [66, 66, 142, 190, 190, 261, 261, 273, 327, 440, 440, 455, 632, 632, 653], "ζ = 1/2": [72, 72, 159, 187, 187, 262, 262, 263, 328, 440, 440, 454, 632, 632, 654]}}, "density_of_states": {"bin_width_cm-1": 40, "percent_of_modes": [0, 1, 3, 7, 9, 8, 11, 5, 6, 9, 8, 9, 3, 2, 5, 5, 3, 3, 0]}, "mean_frequency_cm-1": 355, "mean_frequency_by_element_cm-1": {"Y": 195, "Al": 385, "O": 471, "S": 255}, "debye_temperature_of_the_mean_frequency_K": 682, "widest_gap_cm-1": 0, "zero_point_energy_meV_per_atom": 66.1, "vibrational_free_energy_meV_per_atom": {"50 K": 66, "100 K": 65, "200 K": 58, "298 K": 43, "600 K": -39, "1000 K": -203}, "vibrational_entropy_J_per_K_mol_atoms": {"50 K": 0.6, "100 K": 3.4, "200 K": 11.0, "298 K": 17.9, "600 K": 33.0, "1000 K": 45.2}, "isochoric_heat_capacity_J_per_K_mol_atoms": {"50 K": 1.8, "100 K": 6.9, "200 K": 15.1, "298 K": 19.3, "600 K": 23.2, "1000 K": 24.3}, "isochoric_specific_heat_at_298_K_J_per_g_K": 0.535, "mean_on_site_force_constant_N_per_m": {"Y": 244, "Al": 260, "O": 229, "S": 137}, "rms_displacement_along_one_axis_at_298_K_Å": {"Y": 0.063, "Al": 0.064, "O": 0.07, "S": 0.074}, "rms_displacement_along_one_axis_at_0_K_Å": {"Y": 0.034, "Al": 0.044, "O": 0.051, "S": 0.048}, "rms_displacement_by_axis_at_298_K_Å": {"Y": {"c": 0.071, "perpendicular to c": 0.059}, "Al": {"c": 0.066, "perpendicular to c": 0.063}, "O": {"c": 0.079, "perpendicular to c": 0.064}, "S": {"c": 0.065, "perpendicular to c": 0.079}}}, "ground_state": {"method": "r²SCAN", "program": "dft", "energy_above_hull_meV_per_atom": 72, "magnetic_order": "none"}, "notes_on_the_results": {"notes": ["The zone's boundary is listed only where a wave doubles the cell. The softest mode there has 60% of its kinetic energy on Y, 17% on O, 13% on Al and 11% on S, and moves the atoms mostly perpendicular to c. Y moves furthest.", "The spectrum has no gap wider than 6 cm⁻¹."]}, "run_times": {"this_property": ["r²SCAN single point, 29 runs: from 6 s (5 atoms, 256 k-points) to 14 s (10 atoms, 128 k-points) on 4 vCPUs (AMD EPYC), summing to 5.1 min.", "r²SCAN single point, 28 runs (20 atoms, 64 k-points): 8 to 30 s each on 16 vCPUs, summing to 5.7 min.", "r²SCAN DFPT permittivity and Born charges with their ground state (5 atoms, 150 k-points, further k-points of its own for the field's response): 10 s on 4 vCPUs (AMD EPYC).", "phonopy, phonon spectrum and thermal properties from given force constants (5 atoms): 2 s on 4 vCPUs (AMD EPYC).", "phonopy, phonon density of states from given force constants (5 atoms): 2 s on 4 vCPUs (AMD EPYC).", "phonopy, phonon dispersion from given force constants (5 atoms): 1 s on 4 vCPUs (AMD EPYC).", "Together these used 1.9 vCPU-hours."]}}